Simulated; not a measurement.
{"formula": "Ba19In9N9", "space_group": "C2/m", "property": "Bader charges", "method": {"name": "r²SCAN+rVV10, with Bader's analysis of the density", "program": "our DFT code", "known_error": "In our tests on over 100 crystals, our DFT code's and VASP's mean charges of an element differed by 0.01 e in the median, and by about 0.3 e at most, in perchlorates, where our DFT code's match a calculation with all the electrons."}, "notes": ["Sites are numbered by element in the order of the structure's list, and are given only where an element's atoms differ by 0.05 e or more.", "A Bader charge is not an oxidation state: in a salt it's usually smaller, and in an alloy it also counts how the atoms share the space.", "Our own script averages the atoms' charges, and gives any maximum of the density on a bond between two like atoms of a non-metal or metalloid to those atoms.", "Electrons between the atoms, as in an electride, count as an atom's unless the density has a maximum there."], "caution": "The crystal's structure or ground state is in some doubt; see the notes after the results.", "values": {"mean_charges_e": {"Ba": 1.21, "In": -0.78, "N": -1.78}, "charges_of_unlike_sites_e": {"Ba1": 1.21, "Ba2": 1.23, "Ba3": 1.23, "Ba4": 1.13, "Ba5": 1.15, "Ba6": 1.15, "Ba7": 1.18, "Ba8": 1.26, "Ba9": 1.21, "Ba10": 1.22, "Ba11": 1.19, "Ba12": 1.25, "Ba13": 1.2, "Ba14": 1.25, "In1": -0.88, "In2": -0.87, "In3": -0.86, "In4": -0.97, "In5": -0.62, "In6": -0.62, "In7": -0.77}, "mean_basin_volumes_Å3": {"Ba": 30.1, "In": 42.6, "N": 19.5}}, "structure": {"cell": {"a": 57.218, "b": 7.945, "c": 10.031, "beta": 97.13}, "sites": [["Ba", "4g", 0, 0.2301, 0], ["Ba", "4i", 0.0245, 0, 0.3697], ["Ba", "4i", 0.0595, 0, 0.8624], ["Ba", "4i", 0.1151, 0, 0.3198], ["Ba", "4i", 0.1419, 0, 0.6861], ["Ba", "4i", 0.1724, 0, 0.198], ["Ba", "4i", 0.212, 0, 0.6329], ["Ba", "4i", 0.2484, 0, -0.0002], ["Ba", "4i", 0.2865, 0, 0.3559], ["Ba", "8j", 0.0641, 0.2264, 0.1814], ["Ba", "8j", 0.082, 0.2417, 0.5723], ["Ba", "8j", 0.1184, 0.2251, 0.9542], ["Ba", "8j", 0.1909, 0.2386, 0.938], ["Ba", "8j", 0.232, 0.246, 0.32], ["In", "4i", 0.3332, 0, 0.7881], ["In", "4i", 0.3617, 0, 0.3568], ["In", "4i", 0.3815, 0, 0.6734], ["In", "4i", 0.4448, 0, 0.1418], ["In", "4i", 0.4766, 0, 0.6056], ["In", "8j", 0.0227, 0.3112, 0.66], ["In", "8j", 0.1627, 0.3008, 0.4559], ["N", "4i", 0.0294, 0, 0.104], ["N", "4i", 0.0724, 0, 0.3897], ["N", "4i", 0.0932, 0, 0.0813], ["N", "4i", 0.0983, 0, 0.7339], ["N", "4i", 0.1538, 0, 0.939], ["N", "4i", 0.2104, 0, 0.1083], ["N", "4i", 0.2465, 0, 0.4856], ["N", "8j", 0.2275, 0.245, 0.8045]], "relaxed_in": "r²SCAN+rVV10", "starting_structure": "a measured one from the Crystallography Open Database"}, "ground_state": {"method": "r²SCAN+rVV10", "program": "our DFT code", "energy_above_hull_meV_per_atom": 8, "magnetic_order": "none"}, "notes_on_the_results": {"notes": ["The remaining notes are on the crystal's structure and ground state.", "Learned potentials relaxed some other structures of this formula and put them higher, and DFT didn't calculate them, so one may still be lower."]}, "run_times": {"this_property": ["Our DFT code, r²SCAN+rVV10 single point with Bader charges (74 atoms, 49 k-points): 3.0 min on 16 vCPUs (AMD EPYC)."]}}